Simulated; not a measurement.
{"formula": "K3Ac2BiSe6", "space_group": "C2/m", "property": "orbital make-up of the electronic states", "method": {"name": "r²SCAN+rVV10, with Löwdin's projections of the states", "program": "our DFT code", "known_error": "In our tests on 61 crystals, our DFT code and VASP agreed within 0.05 eV on a centre and 1 point on a share nine times in ten, but another choice of orbitals often changes a share by 10 to 60% of itself, and typically moves a centre by 0.1 eV, or by 0.3 for an early metal's d and 0.7 for a metal's p."}, "notes": ["Our DFT code projects the states on free atoms' orbitals, made orthogonal by Löwdin's method, and our own script averages over energy, so counts and shares are approximate.", "A shell's centre is the mean energy of the middle 80% of its filled states, over all its element's atoms, and its marks are the means around their 10% and 90% points. Its count includes its share of the bonds, so a formally empty shell has one too.", "Energies are from the valence-band top, and states are counted down to −12 eV, or −17 for K 3p, Bi 6s, Bi 6p, Ac 6d and Se 4p. A shell may have gaps between its marks, so its centre is a mean and needn't be a level. Weight in a distant band can pull a mark far out, and the centre too.", "The shares of the highest filled and the lowest empty state are means over any states that are degenerate with them. Those within 0.3 eV can differ, since a flatter band nearby can outweigh that state.", "The rest of the states lies in shells that aren't named, such as most elements' outer s, or in no orbital, as between the atoms. Most metals' empty p shells aren't projected on, so their neighbours' counts and shares take in part of that weight.", "The d shell of Ac is wide enough to take in part of the neighbours' states, so its weight in the filled states can be too high.", "The f shell of Ac is empty in the free atom, so its count is mixed in from other states, and its weight in the filled states depends much on the projection.", "These states are calculated without spin–orbit coupling, which would split Bi 6p and Se 4p.", "The remaining notes are on the crystal's structure and ground state.", "Without spin–orbit coupling, the gap in r²SCAN+rVV10 of a compound of Pb, Bi or Po can be far wider than the real one, as it is in PbTe and Bi₂Te₃.", "With spin–orbit coupling a gap in r²SCAN+rVV10 is usually too narrow, so it needn't be nearer the real one than the gap without."], "structure": {"cell": {"a": 7.715, "b": 13.362, "c": 8.024, "beta": 108.72}, "sites": [["K", "2a", 0, 0, 0], ["K", "4g", 0, 0.3337, 0], ["Bi", "2d", 0, 0.5, 0.5], ["Ac", "4h", 0, 0.1667, 0.5], ["Se", "4i", 0.2518, 0, 0.7196], ["Se", "8j", 0.2344, 0.3392, 0.7206]], "relaxed_in": "r²SCAN+rVV10", "starting_structure": "a calculated one from the Alexandria database"}, "values": {"filled_shells": {"K 3p": {"electrons_per_atom": 6.0, "centre_eV": -12.76, "lower_mark_eV": -12.8, "upper_mark_eV": -12.6}, "Bi 6s": {"electrons_per_atom": 2.0, "centre_eV": -9.44, "lower_mark_eV": -11.9, "upper_mark_eV": -3.1}, "Bi 6p": {"electrons_per_atom": 2.2, "centre_eV": null, "lower_mark_eV": null, "upper_mark_eV": -2.0}, "Ac 6d": {"electrons_per_atom": 1.8, "centre_eV": null, "lower_mark_eV": null, "upper_mark_eV": -0.5}, "Ac 5f": {"electrons_per_atom": 0.5, "centre_eV": -1.91, "lower_mark_eV": -10.6, "upper_mark_eV": -0.2}, "Se 4p": {"electrons_per_atom": 4.8, "centre_eV": -0.97, "lower_mark_eV": -2.4, "upper_mark_eV": -0.2}}, "shares_within_0.3_eV_of_the_valence_band_top_percent": {"Se 4p": 86, "Ac 5f": 5, "Bi 6s": 4, "Ac 6d": 3, "the rest": 3}, "shares_within_0.3_eV_of_the_conduction_band_bottom_percent": {"Ac 6d": 34, "Bi 6p": 32, "Se 4p": 13, "Ac 5f": 2, "the rest": 18}, "shares_of_the_highest_filled_state_percent": {"Se 4p": 81, "Bi 6s": 8, "Ac 5f": 6, "Ac 6d": 4, "the rest": 2}, "shares_of_the_lowest_empty_state_percent": {"Ac 6d": 72, "Se 4p": 8, "the rest": 20}}, "ground_state": {"method": "r²SCAN+rVV10", "program": "our DFT code", "energy_above_hull_meV_per_atom": 6, "magnetic_order": "none"}, "notes_on_the_results": {"notes": ["Part of Bi 6p lies far down, among the s bands, which pull its lower mark down to −8.5 eV, and can pull its centre too, which comes out at −2.86 eV, so neither is given as a value.", "Part of Ac 6d lies far down, among the s bands, which pull its lower mark down to −11.3 eV, and can pull its centre too, which comes out at −2.74 eV, so neither is given as a value.", "The highest energy at which K 3p holds most of the states is −12.66 eV, and the next band begins 0.45 eV above that."]}, "run_times": {"this_property": ["Our DFT code, r²SCAN+rVV10 single point with density of states (12 atoms, 4×4×4 k-mesh, 648-point k-mesh for the density of states): 37 s on 16 vCPUs (AMD EPYC)."]}}